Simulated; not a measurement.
{"formula": "Ti5C4O", "space_group": "R-3m", "property": "electric field gradients and quadrupole couplings", "method": {"name": "r²SCAN", "program": "dft", "known_error": "In our tests on 74 crystals, 83 quadrupole couplings of various elements lay typically 10% from the measured ones, and within 25% four times in five, though small ones can be far off."}, "notes": ["The gradients are for atoms at rest. Vzz is the tensor's principal value of largest size. A coupling is the size of eQVzz/h, for the isotope's tabulated quadrupole moment Q (Stone, IAEA, INDC(NDS)-0833, 2021). A site's number counts its element's sites in the structure's order."], "caution": "Some of these results are doubtful; see the notes after them.", "values": {"sites": {"Ti1": {"Vzz_1e21_V_per_m2": 0.39, "asymmetry": 0.0, "Vzz_axis": "along c", "isotope": "49Ti", "quadrupole_coupling_size_MHz": 2.36, "highest_NQR_line_MHz": 0.505}, "Ti2": {"Vzz_1e21_V_per_m2": 1.82, "asymmetry": 0.0, "Vzz_axis": "along c", "isotope": "49Ti", "quadrupole_coupling_size_MHz": 10.8, "highest_NQR_line_MHz": 2.32}, "Ti3": {"Vzz_1e21_V_per_m2": 0.36, "asymmetry": 0.0, "Vzz_axis": "along c", "isotope": "49Ti", "quadrupole_coupling_size_MHz": 2.16, "highest_NQR_line_MHz": 0.463}, "C1": {"Vzz_1e21_V_per_m2": 0.31, "asymmetry": 0.0}, "C2": {"Vzz_1e21_V_per_m2": 0.39, "asymmetry": 0.0}, "O": {"Vzz_1e21_V_per_m2": -0.79, "asymmetry": 0.0, "isotope": "17O", "quadrupole_coupling_size_MHz": 0.49, "highest_NQR_line_MHz": 0.147}}}, "structure": {"cell": {"a": 3.058, "c": 37.432}, "sites": [["Ti", "3a", 0, 0, 0], ["Ti", "6c", 0, 0, 0.2031], ["Ti", "6c", 0, 0, 0.3988], ["C", "6c", 0, 0, 0.1011], ["C", "6c", 0, 0, 0.2999], ["O", "3b", 0, 0, 0.5]], "relaxed_in": "r²SCAN", "starting_structure": "a calculated one, made by putting other elements into a structure from the Materials Project or the Crystallography Open Database and relaxing it with the learned potential PET-OMat"}, "ground_state": {"method": "r²SCAN", "program": "dft", "energy_above_hull_meV_per_atom": 38, "magnetic_order": "none"}, "notes_on_the_results": {"notes": ["At C1, C2 and O, a coarser mesh of k-points may change the gradient by up to a quarter, or by 0.04 × 10²¹ V/m² where it is small.", "The remaining notes are on the crystal's structure and ground state.", "Another structure of this formula, one built by analogy with a form of Hf₅C₄O, in space group C2/m, lies 31 meV per atom below the crystal."]}, "run_times": {"this_property": ["r²SCAN single point with electric field gradients, 2 runs (10 atoms): 10 s (1,936 k-points) and 13 s (5,292 k-points) on 16 vCPUs (AMD EPYC)."]}}